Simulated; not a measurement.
{"formula": "S", "space_group": "Fddd", "property": "refractive index and optical absorption", "method": {"name": "r²SCAN+rVV10 by independent particles, moved to HSE06's gap, without excitons, local fields, phonons or spin–orbit coupling", "program": "dft", "known_error": "In our tests on three crystals of molecules or rare-gas atoms the refractive index was 6 to 9% too high, partly because their relaxed cells are denser than the measured ones."}, "notes": ["Local fields, which are strong in a molecule or a molecular ion, would lower the index most along its bonds, and can halve the birefringence.", "The onsets rest on HSE06's gap, which is too narrow in such crystals, and leave out excitons, which lower a real edge and so take back much of that error, or reverse it. In our two tests, that gap lay 0.3 and 0.4 eV above the measured edge of absorption.", "The remaining notes are on the crystal's structure and ground state.", "In a crystal of molecules, the gap in r²SCAN+rVV10 was typically 35 to 45% narrower than by G₀W₀ in our tests."], "values": {"refractive_index_at_long_wavelengths": 2.27, "electronic_permittivity": 5.17, "refractive_index_at_589_nm": 2.39, "refractive_index_at_589_nm_by_polarisation": {"along a": 2.23, "along b": 2.35, "along c": 2.58}, "birefringence_at_long_wavelengths": 0.296, "birefringence_at_589_nm": 0.35, "abbe_number": 14, "onset_of_direct_absorption_at_1_per_μm_eV": 3.39, "onset_above_band_gap_eV": 0.39, "onset_of_direct_absorption_at_10_per_μm_eV": 3.86, "direct_absorption_at_589_nm_per_μm": 0, "efficiency_of_an_ideal_solar_cell_0.5_μm_thick_by_direct_absorption_percent": 1.7}, "measured": ["Measured: refractive index 2.038 (native sulphur).", "Measured: refractive index 2.0377 (α, orthorhombic, at 589 nm, orthorhombic).", "Measured: refractive index 2.04 (orthorhombic, at 589 nm, single value).", "Measured: size of the birefringence 0.287 (sulphur, at 589 nm, gamma minus alpha).", "Measured: size of the birefringence 0.282 (orthorhombic, mean value)."], "structure": {"origin_choice": 2, "cell": {"a": 10.345, "b": 12.696, "c": 24.438}, "sites": [["S", "32h", 0.0337, 0.2839, 0.4241], ["S", "32h", 0.0354, 0.0899, 0.8801], ["S", "32h", 0.0444, 0.2664, 0.0031], ["S", "32h", 0.1052, 0.0458, 0.6997]], "relaxed_in": "r²SCAN+rVV10", "starting_structure": "a measured one from the Crystallography Open Database"}, "ground_state": {"method": "r²SCAN+rVV10", "program": "dft", "energy_above_hull_meV_per_atom": 0, "magnetic_order": "none"}, "notes_on_the_results": {"notes": ["Every transition is moved up by 0.79 eV, which makes the least direct gap 3.18 eV, as in HSE06. The band gap in HSE06 is 3.00 eV, and without phonons nothing is absorbed between the two.", "The transition across r²SCAN+rVV10's least direct gap, at Γ, is weak: its Kane energy 2|p|²/m is 0.12 eV, as a mean over polarisations (0.00 along a, 0.00 along b and 0.35 along c). The first transition at that point whose mean Kane energy is 1 eV or more lies 1.10 eV higher.", "Some polarisation reaches 1 per μm at 3.35 eV, and at 3.47 eV all of them do, a spread of 0.12 eV. By axis, it is first reached at 3.37 eV along a, 3.47 eV along b and 3.35 eV along c.", "Up to 10 eV, the mean ε₂, smoothed by 0.1 eV, has peaks of 6.3 at 4.3 eV and 9.6 at 6.2 eV.", "Sunlight (AM1.5G) offers 1.8 mA/cm² above the band gap of 3.00 eV, of which a film 500 nm thick on a mirror, with no reflection at its front, absorbs 0.7 by direct transitions. With only the radiative loss of a perfect absorber with that gap, a film's efficiency would be 1.7%."]}, "run_times": {"this_property": ["HSE06 single point with band energies (32 atoms, 15 k-points, bands at 6 k-points): 31 s on 32 vCPUs (AMD EPYC).", "r²SCAN+rVV10 single point with independent-particle optics (32 atoms, 32 k-points, 242 bands, k·p interpolation between the k-points): 47 s on 16 vCPUs (AMD EPYC).", "r²SCAN+rVV10 single point with independent-particle optics (32 atoms, 32 k-points, 1 k-point for the optics, 56 empty bands): 30 s on 16 vCPUs (AMD EPYC).", "Together these used 37 vCPU-minutes."]}}